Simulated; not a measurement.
{"title": "HF breaking the Ge–Si dimer bond of (*Si)₂(*SiH)GeF, with H₂O as the proton's relay, on Si(100)-(2×1), with one H on each dimer atom", "sort": "cleavage of a dimer bond", "process": "chemical etching, by neutral molecules or atoms in a vacuum, with no ions, light or solvent", "equation": "(*Si)₂(*SiH)GeF + HF(g) + H₂O(g) → (*Si)₂GeF₂ + *SiH₂ + H₂O(g)", "notation": "A star marks an atom that is bound to the rest of the solid, a dot a dangling bond, and (g) one molecule or atom in the gas.", "surface": "Si(100)-(2×1), with one H on each dimer atom. Ge took the place of the reacting Si atom. On the reacting Ge atom, F took the place of H.", "molecules": ["HF, hydrogen fluoride", "H₂O, water"], "series": [{"series": "A molecule breaks one of a surface atom's bonds (the etchant: HF; the surface: Si(100)-(2×1), with one H on each dimer atom; the site: 1; the bond: to *SiH (a dimer bond); the atom's end groups: F; the atom's bonds to the solid: 3; the reacting element: Ge)", "what_changes": "the proton's relay", "here": "H₂O"}, {"series": "A molecule breaks one of a surface atom's bonds (the etchant: HF; the proton's relay: H₂O; the surface: Si(100)-(2×1), with one H on each dimer atom; the site: 1; the atom's end groups: F; the atom's bonds to the solid: 3; the reacting element: Ge; the kind of bond: one to the solid)", "what_changes": "the bond", "here": "to *SiH (a dimer bond)"}, {"series": "A molecule breaks one of a surface atom's bonds (the etchant: HF; the proton's relay: H₂O; the surface: Si(100)-(2×1), with one H on each dimer atom; the site: 1; the bond: to *SiH (a dimer bond); the atom's end groups: F; the atom's bonds to the solid: 3)", "what_changes": "the reacting element", "here": "Ge"}], "method": {"slab": "The slab was cut from the bulk crystal, with 7 atomic layers and an H-capped back. The lowest 2 layers and their H are held. For this record DFT relaxed all but the 32 held atoms of the slab's 80 (GeSi₅₅H₂₃F), in a periodic cell of 10.87 by 10.87 Å at 90° (1.18 nm²) that is 25 Å high.", "dft": "Plane-wave PAW DFT, with a cutoff of 570 eV (around which the plane waves fade out), a 2×2 mesh of k-points shifted from Γ by 0.5 and 0.5 of a step, Gaussian smearing of 0.01 eV and a dipole correction. Each gas is one molecule in a box, at the same cutoff. Structures were converged on r²SCAN+rVV10's own forces, to 0.03 eV/Å unless a doubt says otherwise, by our optimiser, in which a learned potential only chooses the next point. Each energy is then a single point with a search for lower electronic states, magnetic ones included. The values in HSE06-D3(BJ), rev-vdW-DF2, RPBE and ωB97M-V are such single points on r²SCAN+rVV10's structures, and not those methods' own minima or saddles. RPBE has no dispersion term, so can put a state that dispersion binds, as it does a large adsorbed molecule, far too high.", "search": "Paths were searched with the potential PET-MAD (PET-MAD-S 1.6, learned from r²SCAN without spin), with D3(BJ) added. From 1 choice of reacting atoms it relaxed 179 poses with the bonds half made, tried to climb from 26 of them to saddles, and drove the bonds from 16 other starts, and found 30 paths, repeats included. 4 of the lowest paths were then tried in DFT. The record gives one that runs downhill from the gas if there is one, and otherwise the lowest, preferring those without side reactions. Each saddle has a negative curvature in DFT, and was followed down on both sides. A lower path, or another reaction altogether, may exist. Any barrier between the gas and the path's start wasn't searched for in DFT. Beside those counts, a second search from 37 new starts, with another learned potential, offered DFT one further path. The lowest product was also sought by a second search, from new starts.", "zero_point_terms": "They are harmonic, from the vibrations of 13 atoms at and around the reacting bonds, with all the others held.", "warnings": "The optimiser's points go through the program's interface for dynamics, which can warn of a trajectory's energy whenever the search jumps to an unrelated structure. A real change of electronic state at a given structure shows against its single point, and is then listed as a doubt."}, "known_errors": ["Where 17 saddles from the same search were set against experiments, mostly for small molecules on silicon and metals, r²SCAN+rVV10's energy from the gas was off by 0.38 eV on average (70% of their mean size), and too low in 16. Against seven measured activation energies of eliminations from silanes, halodisilanes and germanes in the gas, r²SCAN+rVV10 with zero-point terms was off by 0.18 eV on average (8%), and missed our mark on the changes between like reactions (0.28 eV off, or about 100% of their mean size). On those molecules ωB97M-V (7%) and CCSD(T) (5%) met our marks. The highest step of one atom's removal didn't predict the measured activation energies of eight whole etches of Si and SiO₂, and missed our mark. Three of those, all by halogens or their atoms, had a stage for which no path to a stable product was found, and the other five were off by 0.8 eV on average (about 80%).", "In a random 44 steps with a whole barrier, a harder search from another seed moved that by a mean 0.04 eV (3%), and lowered no highest saddle by over 0.05 eV, but in two it found only a barrier 0.3 or 0.5 eV (5 or 48%) higher. Of eight with a partial or stray path, it lowered one by 1.05 eV (75% of those barriers' mean). Of 11 with no barrier, it gave a saddle in one. ", "Energies are electronic ones, extrapolated to no smearing, with no zero-point, thermal or entropy terms and no spin–orbit coupling. They hold for this slab and coverage, and the slab's size wasn't varied for this case."], "doubts": ["This is the flat monohydride, whereas a wafer that was last cleaned in HF is rougher and richer in H."], "reacting_bonds": {"mechanism_searched": "The reacting Ge atom gains F, and the Si atom from which it parts gains H. The proton goes by way of H₂O, which takes it and gives up one of its own.", "site_and_mechanism": "by a relay", "bonds_to_form": ["Ge49–F81", "O83–H82", "Si52–H84"], "bonds_to_break": ["F81–H82", "O83–H84", "Ge49–Si52"]}, "outcome": "One saddle was found on the path.", "values": [{"quantity": "barrier", "definition": "The energy of the saddle less that of the adsorbed complex. The path itself starts 0.28 eV above the latter, and no barrier between those two was calculated.", "eV": {"r²SCAN+rVV10": 1.52, "HSE06-D3(BJ)": 1.61, "rev-vdW-DF2": 1.49, "RPBE": 1.84, "ωB97M-V": 1.71}, "agreement": "The slab's 4 methods with dispersion span 0.22 eV, or 14% of r²SCAN+rVV10's value.", "zero_point_term_to_add_eV": {"r²SCAN+rVV10": -0.09}}, {"quantity": "saddle's energy from the gas", "definition": "The energy of the saddle less that of the reactants apart. It's negative where the saddle lies below the gas's level.", "eV": {"r²SCAN+rVV10": 0.54, "HSE06-D3(BJ)": 0.74, "rev-vdW-DF2": 0.6, "RPBE": 1.43, "ωB97M-V": 0.81}, "agreement": "The slab's 4 methods with dispersion agree on the sign, and span 0.27 eV, or 50% of r²SCAN+rVV10's value. RPBE, without dispersion, has the same sign as r²SCAN+rVV10.", "zero_point_term_to_add_eV": {"r²SCAN+rVV10": 0.09}}, {"quantity": "reverse barrier", "definition": "The energy of the saddle less that of the path's end.", "eV": {"r²SCAN+rVV10": 1.61, "HSE06-D3(BJ)": 1.55, "rev-vdW-DF2": 1.5, "RPBE": 1.59, "ωB97M-V": 1.89}, "agreement": "The slab's 4 methods with dispersion span 0.39 eV, or 24% of r²SCAN+rVV10's value.", "zero_point_term_to_add_eV": {"r²SCAN+rVV10": -0.01}}, {"quantity": "adsorption energy", "definition": "The energy of the adsorbed complex less that of the reactants apart. It's negative where the gas binds, before it reacts. Only places near the reacting sites were searched.", "eV": {"r²SCAN+rVV10": -0.97, "rev-vdW-DF2": -0.89, "RPBE": -0.41, "ωB97M-V": -0.9}, "zero_point_term_to_add_eV": {"r²SCAN+rVV10": 0.17}}, {"quantity": "reaction energy", "definition": "The energy of the products apart less that of the reactants apart. It's negative where the step releases energy. The surface after was relaxed from this path's end, and may not be in its lowest form.", "eV": {"r²SCAN+rVV10": -0.73, "HSE06-D3(BJ)": -0.52, "rev-vdW-DF2": -0.61, "RPBE": -0.18, "ωB97M-V": -0.75}, "agreement": "The slab's 4 methods with dispersion agree on the sign, and span 0.23 eV, or 32% of r²SCAN+rVV10's value. RPBE, without dispersion, has the same sign as r²SCAN+rVV10.", "zero_point_term_to_add_eV": {"r²SCAN+rVV10": 0.02}}, {"quantity": "reaction energy before anything leaves", "definition": "The energy of the path's end less that of the reactants apart.", "eV": {"r²SCAN+rVV10": -1.06, "HSE06-D3(BJ)": -0.8, "rev-vdW-DF2": -0.9, "RPBE": -0.15, "ωB97M-V": -1.08}, "agreement": "The slab's 4 methods with dispersion agree on the sign, and span 0.28 eV, or 26% of r²SCAN+rVV10's value. RPBE, without dispersion, has the same sign as r²SCAN+rVV10.", "zero_point_term_to_add_eV": {"r²SCAN+rVV10": 0.09}}, {"quantity": "desorption energy of what leaves", "definition": "The energy of the products apart less that of the path's end. It includes the surface's relaxation afterwards, and no barrier to it was searched for.", "eV": {"r²SCAN+rVV10": 0.33, "HSE06-D3(BJ)": 0.28, "rev-vdW-DF2": 0.28, "RPBE": -0.03, "ωB97M-V": 0.33}, "agreement": "The slab's 4 methods with dispersion agree on the sign, and span 0.05 eV, or 15% of r²SCAN+rVV10's value.", "zero_point_term_to_add_eV": {"r²SCAN+rVV10": -0.08}}], "rate_constants": {"about": "log₁₀ of rates in s⁻¹ over one saddle at one site, by harmonic transition-state theory. Each takes its method's energies, and r²SCAN+rVV10's quantum vibrations of the atoms that the zero-point terms cover, with those under 50 cm⁻¹ raised to that. The spread is that of the methods with dispersion. It isn't the whole error, since tunnelling, other paths, anharmonic motion and the other atoms' entropy are left out. None is given where a barrier is too low for the theory, or from a molecule that the method binds by under 3kT. They haven't been checked against measurements, and aren't rates of growth or etching.", "tables": [{"of": "From the adsorbed complex over the saddle. The molecule can desorb instead, so this doesn't rank gases by how readily they react.", "rates": [{"celsius": 25, "log10_per_second": {"r²SCAN+rVV10": -12.4, "HSE06-D3(BJ)": -13.9, "rev-vdW-DF2": -11.9, "RPBE": -17.8, "ωB97M-V": -15.6}, "spread_in_decades": 3.7}, {"celsius": 250, "log10_per_second": {"r²SCAN+rVV10": -2.1, "HSE06-D3(BJ)": -2.9, "rev-vdW-DF2": -1.8, "RPBE": -5.2, "ωB97M-V": -3.9}, "spread_in_decades": 2.1}, {"celsius": 600, "log10_per_second": {"r²SCAN+rVV10": 3.4, "HSE06-D3(BJ)": 2.8, "rev-vdW-DF2": 3.5, "RPBE": 1.5, "ωB97M-V": 2.3}, "spread_in_decades": 1.2}]}, {"of": "Backwards from the path's end over the saddle. The molecule can desorb instead, so this doesn't rank gases by how readily they react.", "rates": [{"celsius": 25, "log10_per_second": {"r²SCAN+rVV10": -15.2, "HSE06-D3(BJ)": -14.2, "rev-vdW-DF2": -13.4, "RPBE": null, "ωB97M-V": -20.0}, "spread_in_decades": 6.6}, {"celsius": 250, "log10_per_second": {"r²SCAN+rVV10": -3.8, "HSE06-D3(BJ)": -3.2, "rev-vdW-DF2": -2.7, "RPBE": null, "ωB97M-V": -6.5}, "spread_in_decades": 3.8}, {"celsius": 600, "log10_per_second": {"r²SCAN+rVV10": 2.3, "HSE06-D3(BJ)": null, "rev-vdW-DF2": null, "RPBE": null, "ωB97M-V": 0.6}}]}]}, "notes": ["A separate search over sites and conformers found no product of this equation alone that lies more than 0.05 eV below this path's."], "states": {"about": "All of these are r²SCAN+rVV10's, unless a key names another method. An atom's number is its place in the cell, and a bonded neighbour is any atom within about 1.3 times the sum of the covalent radii, which at a saddle can be a mere contact. Energies count from the surface before the step, with any arriving gas far away. An imaginary wavenumber is from DFT's curvature along a direction that the optimiser's model gave, so its size is a lower limit. Stiff vibrations are the harmonic ones above 1300 cm⁻¹, of the atoms around the reacting bonds alone. Bader's charges are left out where their basins were doubtful, and on a slab with covalent bonds between like atoms, where their signs can mislead. Löwdin's are on another scale, and are too positive by the electrons that their orbitals miss, as their mean shows. A slab's gap and edges are those of the whole thin slab at its k-points, surface states and underside included, so they aren't the material's own. Those points omit Γ, so they can overstate even the slab's gap, and serve only to compare states. Where a molecule has no bound empty level, its LUMO is a state of its box. The dipole is the whole cell's, and is positive where its positive end is on top.", "in_order": [{"state": "the surface before the step", "is": "a minimum", "lengths_Å": {"Ge49–Si52": 2.45}, "stiff_vibrations_per_cm": [2171], "bonded_neighbours_Å": {"Ge49": "F80 1.76, Si48 2.39, Si41 2.39, Si52 2.45", "Si52": "H75 1.49, Si43 2.35, Si44 2.35, Ge49 2.45"}, "loewdin_charges_e": {"Ge49": 0.54, "Si52": 0.15, "mean of all atoms": 0.04}, "gap_eV": {"r²SCAN+rVV10": 1.67, "HSE06-D3(BJ)": 2.09}, "band_edges_from_the_vacuum_eV": {"r²SCAN+rVV10": {"highest_filled": -5.56, "lowest_empty": -3.89}, "HSE06-D3(BJ)": {"highest_filled": -5.81, "lowest_empty": -3.72}}, "dipole_e_Å": -0.19}, {"state": "the first arriving gas", "is": "a molecule of HF", "lengths_Å": {"F81–H82": 0.92}, "stiff_vibrations_per_cm": [4095], "bonded_neighbours_Å": {"F81": "H82 0.92", "H82": "F81 0.92"}, "loewdin_charges_e": {"F81": -0.46, "H82": 0.53, "mean of all atoms": 0.04}, "homo_lumo_gap_eV": {"r²SCAN+rVV10": 9.73, "HSE06-D3(BJ)": 10.74}}, {"state": "the second arriving gas", "is": "a molecule of H₂O", "lengths_Å": {"O83–H84": 0.96}, "stiff_vibrations_per_cm": [1643, 3811, 3912], "bonded_neighbours_Å": {"O83": "H84 0.96, H85 0.96", "H84": "O83 0.96"}, "loewdin_charges_e": {"O83": -0.73, "H84": 0.43, "mean of all atoms": 0.04}, "homo_lumo_gap_eV": {"r²SCAN+rVV10": 7.22, "HSE06-D3(BJ)": 7.97}}, {"state": "the adsorbed complex", "is": "a minimum off the path, the lowest that was found with the gas whole, which may lie at another site", "energy_eV": -0.97, "lengths_Å": {"O83–H82": 1.53, "F81–H82": 0.97, "O83–H84": 0.96, "H85–F80": 1.71, "F81–Si51": 3.07}, "stiff_vibrations_per_cm": [1644, 2196, 3045, 3546, 3862], "bonded_neighbours_Å": {"Si51": "H74 1.49, Si46 2.35, Si43 2.36, Si56 2.41", "F80": "Ge49 1.80", "F81": "H82 0.97", "H82": "F81 0.97", "O83": "H84 0.96, H85 0.98", "H84": "O83 0.96", "H85": "O83 0.98"}, "loewdin_charges_e": {"Si51": 0.19, "F80": -0.49, "F81": -0.5, "H82": 0.46, "O83": -0.67, "H84": 0.44, "H85": 0.42, "mean of all atoms": 0.04}, "gap_eV": {"r²SCAN+rVV10": 1.67, "HSE06-D3(BJ)": 2.1}, "dipole_e_Å": 0.18}, {"state": "the path's start", "is": "a minimum", "energy_eV": -0.69, "lengths_Å": {"Ge49–F81": 3.24, "O83–H82": 1.6, "Si52–H84": 3.54, "F81–H82": 0.96, "O83–H84": 0.96, "Ge49–Si52": 2.46}}, {"state": "the saddle", "is": "a saddle", "energy_eV": 0.54, "lengths_Å": {"Ge49–F81": 1.89, "O83–H82": 1.09, "Si52–H84": 2.18, "F81–H82": 1.27, "O83–H84": 1.03, "Ge49–Si52": 3.24}, "angles_deg": {"H82–F81–Ge49": 115, "Si52–Ge49–F81": 84, "F81–H82–O83": 166, "H84–O83–H82": 96, "O83–H84–Si52": 166, "Ge49–Si52–H84": 70}, "imaginary_wavenumber_per_cm": 195, "stiff_vibrations_per_cm": [1310, 1528, 1598, 1858, 2041, 2699, 3596], "bonded_neighbours_Å": {"Ge49": "F80 1.81, F81 1.89, Si48 2.38, Si41 2.39", "Si52": "H75 1.52, Si44 2.34, Si43 2.34", "F81": "Ge49 1.89", "H82": "O83 1.09", "O83": "H85 0.98, H84 1.03, H82 1.09", "H84": "O83 1.03"}, "loewdin_charges_e": {"Ge49": 0.8, "Si52": -0.21, "F81": -0.44, "H82": 0.43, "O83": -0.52, "H84": 0.36, "mean of all atoms": 0.04}, "gap_eV": {"r²SCAN+rVV10": 1.68, "HSE06-D3(BJ)": 2.11}, "dipole_e_Å": 0.18}, {"state": "the path's end", "is": "a minimum", "energy_eV": -1.06, "lengths_Å": {"Ge49–F81": 1.77, "O83–H82": 0.97, "Si52–H84": 1.48, "F81–H82": 1.82, "O83–H84": 2.59, "Ge49–Si52": 4.07}, "stiff_vibrations_per_cm": [1640, 2169, 2266, 3689, 3866], "bonded_neighbours_Å": {"Ge49": "F80 1.76, F81 1.77, Si48 2.38, Si41 2.39", "Si52": "H84 1.48, H75 1.49, Si43 2.34, Si44 2.35", "F81": "Ge49 1.77", "H82": "O83 0.97", "O83": "H85 0.96, H82 0.97", "H84": "Si52 1.48"}, "loewdin_charges_e": {"Ge49": 0.99, "Si52": 0.28, "F81": -0.47, "H82": 0.41, "O83": -0.73, "H84": -0.04, "mean of all atoms": 0.04}, "gap_eV": {"r²SCAN+rVV10": 1.7, "HSE06-D3(BJ)": 2.14}, "dipole_e_Å": -0.05}, {"state": "the surface after the step", "is": "a minimum", "lengths_Å": {"Ge49–F81": 1.74, "Si52–H84": 1.48, "Ge49–Si52": 4.1}, "stiff_vibrations_per_cm": [2169, 2237], "bonded_neighbours_Å": {"Ge49": "F81 1.74, F80 1.76, Si41 2.38, Si48 2.38", "Si52": "H84 1.48, H75 1.49, Si44 2.35, Si43 2.35", "F81": "Ge49 1.74", "H84": "Si52 1.48"}, "loewdin_charges_e": {"Ge49": 1.02, "Si52": 0.27, "F81": -0.48, "H84": -0.02, "mean of all atoms": 0.04}, "gap_eV": {"r²SCAN+rVV10": 1.71, "HSE06-D3(BJ)": 2.14}, "band_edges_from_the_vacuum_eV": {"r²SCAN+rVV10": {"highest_filled": -5.61, "lowest_empty": -3.9}, "HSE06-D3(BJ)": {"highest_filled": -5.87, "lowest_empty": -3.73}}, "dipole_e_Å": -0.23}, {"state": "the leaving gas", "is": "a molecule of H₂O", "lengths_Å": {"O83–H82": 0.96}, "stiff_vibrations_per_cm": [1642, 3810, 3913], "bonded_neighbours_Å": {"H82": "O83 0.96", "O83": "H85 0.96, H82 0.96"}, "loewdin_charges_e": {"H82": 0.43, "O83": -0.73, "mean of all atoms": 0.04}, "homo_lumo_gap_eV": {"r²SCAN+rVV10": 7.22, "HSE06-D3(BJ)": 7.97}}]}, "structures": {"about": "Positions in Å of the reacting groups and the atoms that hold them, with the vacuum along +z. The minima and saddles are r²SCAN+rVV10's. The slab is periodic in its plane, so two bonded atoms may be printed a cell apart.", "the path's start": "Si41 4.18 6.76 13.75; Si43 4.00 1.42 13.71; Si44 6.73 4.15 13.76; Si48 1.39 3.98 13.70; Ge49 3.23 4.90 14.94; Si52 4.96 3.16 14.96; H75 5.29 2.71 16.34; F80 2.64 5.32 16.54; F81 5.56 5.35 17.14; H82 6.16 4.74 17.58; O83 7.20 3.69 18.20; H84 7.06 2.83 17.80; H85 8.11 3.93 17.99", "the saddle": "Si41 4.21 6.79 13.69; Si43 4.03 1.46 13.76; Si44 6.72 4.09 13.73; Si48 1.33 3.91 13.69; Ge49 2.74 5.38 14.93; Si52 5.06 3.12 15.06; H75 5.83 2.33 16.10; F80 1.48 6.64 15.24; F81 2.86 5.31 16.81; H82 4.05 5.34 17.27; O83 5.11 5.18 17.48; H84 5.26 4.49 16.73; H85 5.60 5.98 17.21", "the path's end": "Si41 4.21 6.82 13.73; Si43 4.03 1.38 13.72; Si44 6.76 4.13 13.77; Si48 1.32 3.95 13.69; Ge49 2.60 5.52 14.93; Si52 5.48 2.64 15.06; H75 6.42 1.69 15.72; F80 1.43 6.71 15.49; F81 3.05 4.95 16.54; H82 4.69 5.25 17.26; O83 5.65 5.39 17.32; H84 4.69 3.30 16.12; H85 5.76 6.04 18.01"}, "run_times": ["r²SCAN+rVV10 relaxation, with the learned potential PET-MAD choosing the steps, 10 runs (80 to 85 atoms): 33 to 63 s each on 16 vCPUs (AMD EPYC).", "r²SCAN+rVV10 single point, with a search for lower electronic states, 13 runs (80 to 85 atoms): 56 to 148 s each on 16 vCPUs (AMD EPYC, Intel Xeon).", "search for the step's paths with the learned potential PET-MAD and D3(BJ) (85 atoms): 2,841 s on 16 vCPUs (AMD EPYC).", "starts for a second search with the learned potential PET-MAD and D3(BJ) (85 atoms): 300 s on 8 vCPUs (AMD EPYC).", "searches for saddles and their ends with a learned potential, and not DFT (85 atoms): 53 s on one shared H100.", "single points on a second search's paths with the learned potential PET-MAD and D3(BJ) (85 atoms): 26 s on 4 vCPUs (AMD EPYC).", "r²SCAN+rVV10 relaxation of a molecule in the DFT code, with the learned potential PET-MAD choosing the steps, 3 runs (2 to 3 atoms): 11 to 27 s each on 8 vCPUs (AMD EPYC, Intel Xeon).", "r²SCAN+rVV10 single point of a molecule in the DFT code, with a search for lower electronic states, 3 runs (2 to 3 atoms): 12 to 26 s each on 8 vCPUs (AMD EPYC, Intel Xeon).", "r²SCAN+rVV10 search for saddles and their ends in the DFT code, with the learned potential PET-MAD choosing the steps (85 atoms): 822 s on 16 vCPUs (AMD EPYC).", "search for the lowest product with the learned potential PET-MAD and D3(BJ), 2 runs (82 to 85 atoms): 200 to 318 s each on 16 vCPUs (AMD EPYC).", "first guesses at the step's saddles with the learned potential PET-MAD and D3(BJ) (82 atoms): 238 s on 16 vCPUs (AMD EPYC).", "relaxations with a learned potential, and not DFT (82 atoms): 36 s on one shared H100.", "checks of the proposed structures with the learned potential PET-MAD and D3(BJ) (82 atoms): 17 s on 8 vCPUs (AMD EPYC).", "rev-vdW-DF2 single point of a molecule in the DFT code, with a search for lower electronic states, 3 runs (2 to 3 atoms): 9 to 23 s each on 8 vCPUs (AMD EPYC, Intel Xeon).", "RPBE single point of a molecule in the DFT code, with a search for lower electronic states, 3 runs (2 to 3 atoms): 6 to 9 s each on 8 vCPUs (AMD EPYC).", "HSE06-D3(BJ) single point of a molecule in the DFT code, with a search for lower electronic states, 3 runs (2 to 3 atoms): 12 to 22 s each on 8 vCPUs (AMD EPYC, Intel Xeon).", "ωB97M-V single point of a molecule in the DFT code, with a search for lower electronic states, 3 runs (2 to 3 atoms): 30 to 50 s each on 8 vCPUs (AMD EPYC).", "rev-vdW-DF2 single point, with a search for lower electronic states (80 atoms): 107 s on 16 vCPUs (Intel Xeon).", "RPBE single point, with a search for lower electronic states (80 atoms): 49 s on 16 vCPUs (Intel Xeon).", "HSE06-D3(BJ) single point, with a search for lower electronic states (80 atoms): 17 s on one H200.", "ωB97M-V single point, with a search for lower electronic states (80 atoms): 35 s on one H200.", "rev-vdW-DF2 single points on 4 structures in the DFT code, with a search for lower electronic states (85 atoms): 248 s on 16 vCPUs (AMD EPYC).", "RPBE single points on 4 structures in the DFT code, with a search for lower electronic states (85 atoms): 213 s on 16 vCPUs (Intel Xeon).", "HSE06-D3(BJ) single points on 4 structures in the DFT code, with a search for lower electronic states (85 atoms): 57 s on one H200.", "ωB97M-V single points on 4 structures in the DFT code, with a search for lower electronic states (85 atoms): 136 s on one H200.", "r²SCAN+rVV10 force constants by finite differences in the DFT code, 5 runs (80 to 85 atoms): 327 to 835 s each on 16 vCPUs (AMD EPYC).", "r²SCAN+rVV10 force constants by finite differences in the DFT code, 3 runs (2 to 3 atoms): 25 to 71 s each on 8 vCPUs (AMD EPYC, Intel Xeon)."]}